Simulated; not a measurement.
{"formula": "Pd2CuIn3", "space_group": "P4/mmm", "property": "optical response and colour of a metal", "method": {"name": "r²SCAN", "program": "dft", "known_error": "In our tests on 21 metals, its reflectance near 633 nm missed the measured one by 4 percentage points in the median, but by 19 to 28 in copper, TiN and AuAl₂, and in an earlier test by 38 in VN."}, "notes": ["The spectrum is that of independent particles, without local fields or spin–orbit coupling. The free electrons' damping isn't calculated, but taken as 0.1 eV. The transitions between bands are smeared by 0.1 eV, and their lifetimes, which would smooth peaks and dips, are left out.", "A reflectance is a flat surface's at normal incidence, and the colour is that of its mirror reflection in daylight. They and ε are means over polarisations. The film is free-standing and has that mean ε, and the sunlight is AM1.5G. The sphere is far smaller than the wavelength, and a value for a range is a mean over photon energy.", "The lowest plasmon is taken as the first energy at which ε₁ rises through zero with an ε₂ under 2, or under 5 if that zero is sharp. The strongest peak of energy loss can lie far higher. Over 8 eV ε₁ often grazes zero, so the plasmon can be many eV wide, and another zero could have counted. Its energy hasn't been tested against measurement."], "values": {"unscreened_plasma_energy_of_free_electrons_eV": 6.72, "least_unscreened_plasma_energy_over_polarisations_eV": 5.62, "polarisation_of_plasmon_and_onset": "across c", "lowest_plasmon_eV": 11.57, "interband_onset_eV": null, "reflectance_percent": {"450 nm": 57, "550 nm": 65, "633 nm": 66, "650 nm": 66}, "permittivity_at_633_nm": {"ε1": -10, "ε2": 16}, "interband_ε2": {"0.5 eV": 83, "0.75 eV": 55, "1 eV": 28, "1.25 eV": 19, "1.5 eV": 15, "2 eV": 15, "3 eV": 7.9, "5 eV": 7.4}, "plasmonic_quality_−ε1/ε2_at_633_nm": 0.67, "colour_CIELAB": {"L*": 84, "a*": -1, "b*": 6, "C*": 6}, "sunlight_absorbed_by_an_opaque_piece_percent": 28, "daylight_through_a_10_nm_film_percent": 29, "width_of_hyperbolic_range_eV": 0.0, "absorption_of_a_small_sphere_in_water_um2_per_um3": {"400 to 700 nm": 22, "700 to 1350 nm": 3.9}, "mean_interband_ε2_from_800_to_2500_nm": 37}, "structure": {"cell": {"a": 3.316, "c": 9.392}, "sites": [["Pd", "2g", 0, 0, 0.3293], ["Cu", "1a", 0, 0, 0], ["In", "1d", 0.5, 0.5, 0.5], ["In", "2h", 0.5, 0.5, 0.1631]], "relaxed_in": "r²SCAN", "starting_structure": "a calculated one from the Alexandria database"}, "ground_state": {"method": "r²SCAN", "program": "dft", "energy_above_hull_meV_per_atom": 110, "magnetic_order": "none"}, "notes_on_the_results": {"notes": ["The free electrons' plasma energy is 6.72 eV (7.2 across c and 5.6 along c). The plasmon is given for light polarised across c, where the crystal conducts best. With the transitions between bands, the lowest plasmon lies at 11.57 eV, where that polarisation's ε₁ rises through zero and ε₂, with the free electrons' part, is 1.2.", "For light polarised across c, the ε₂ of the transitions between bands is already over 1 at 0.3 eV, the lowest energy that is looked at, so no onset is given. A clear window, in which it stays under 1 just above the plasmon, is looked for only where the plasmon lies under 5 eV.", "At 633 nm, depending on the polarisation, it reflects 68% across c and 61% along c, a contrast of 7 points.", "The absorption of a small sphere of it in water has no strong, clear peak between 0.5 and 5 eV, but rises to 65 μm² per μm³ by 5 eV. The sphere's plasmon needs ε₁ near −3.5 and a small ε₂."]}, "run_times": {"this_property": ["r²SCAN single point with independent-particle optics (6 atoms, 588 k-points, 147-point k-mesh for the optics, 90 bands, k·p interpolation between the k-points): 55 s on 4 vCPUs (Intel Xeon)."]}}